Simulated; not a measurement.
{"formula": "Y6C3TeS2", "space_group": "C2/m", "property": "electric field gradients and quadrupole couplings", "method": {"name": "r²SCAN", "program": "dft", "known_error": "In our tests on 74 crystals, 83 quadrupole couplings of various elements lay typically 10% from the measured ones, and within 25% four times in five, though small ones can be far off."}, "notes": ["The gradients are for atoms at rest. Vzz is the tensor's principal value of largest size. A coupling is the size of eQVzz/h, for the isotope's tabulated quadrupole moment Q (Stone, IAEA, INDC(NDS)-0833, 2021). A site's number counts its element's sites in the structure's order.", "Spin–orbit coupling is left out, which can move the gradients at and beside Te. In our tests it moved some heavy elements' by next to nothing, and Bi's in Bi₂Se₃ by over half."], "caution": "Some of these results are doubtful; see the notes after them.", "values": {"sites": {"Y1": {"Vzz_1e21_V_per_m2": -0.76, "asymmetry": 0.86}, "Y2": {"Vzz_1e21_V_per_m2": -4.19, "asymmetry": 0.08}, "Y3": {"Vzz_1e21_V_per_m2": 3.86, "asymmetry": 0.72}, "C1": {"Vzz_1e21_V_per_m2": 0.76, "asymmetry": 0.06}, "C2": {"Vzz_1e21_V_per_m2": -0.48, "asymmetry": 0.84}, "Te": {"Vzz_1e21_V_per_m2": 3.12, "asymmetry": 0.02}, "S": {"Vzz_1e21_V_per_m2": 1.98, "asymmetry": 0.13, "Vzz_axis": "at 49° to its shortest bond (to Y)", "isotope": "33S", "quadrupole_coupling_size_MHz": 3.32, "highest_NQR_line_MHz": 1.66}}}, "structure": {"cell": {"a": 17.083, "b": 3.771, "c": 7.879, "beta": 106.78}, "sites": [["Y", "4i", 0.1602, 0, 0.1038], ["Y", "4i", 0.1811, 0, 0.564], ["Y", "4i", 0.4886, 0, 0.7859], ["C", "2a", 0, 0, 0], ["C", "4i", 0.3313, 0, 0.671], ["Te", "2c", 0, 0, 0.5], ["S", "4i", 0.3326, 0, 0.1657]], "relaxed_in": "r²SCAN", "starting_structure": "a calculated one from the Alexandria database"}, "ground_state": {"method": "r²SCAN", "program": "dft", "energy_above_hull_meV_per_atom": 42, "magnetic_order": "none"}, "notes_on_the_results": {"notes": ["By Löwdin's projections, S's p orbital along the axis of Vzz holds 1.58 electrons, and the two across it 1.63 each on average. These counts move charge from anions to cations, so they compare only between sites with like neighbours, and to about 0.03 electron. In our tests an imbalance of under 0.2 electron followed the gradient poorly.", "At Y1, Y2, Y3, C1, C2 and Te, a coarser mesh of k-points may change the gradient by up to a quarter, or by 0.04 × 10²¹ V/m² where it is small.", "Where the asymmetry is near 1, Vzz's sign and axis say little.", "The remaining notes are on the crystal's structure and ground state.", "The ground state's bands, in r²SCAN, touch or overlap only slightly, and that functional can close a real gap."]}, "run_times": {"this_property": ["r²SCAN single point with electric field gradients, 2 runs (12 atoms): 10 s (405 k-points) and 19 s (864 k-points) on 16 vCPUs.", "r²SCAN single point (12 atoms, 405 k-points): 18 s on 16 vCPUs (AMD EPYC).", "Together these used 13 vCPU-minutes."]}}